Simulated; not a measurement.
{"step": "CH3CH2CHC* → CH3CHCHC* + H*", "face": "C54-TiSi₂(111)", "about": "Part of a network of reactions for the thermal atomic layer deposition of TiSi2 on itself. The slab was cut from the crystal at rev-vdW-DF2's lattice (a = 4.805, b = 8.267, c = 8.541 Å), and is 6.9 Å thick, with its lowest 42% of atoms held and Si outermost. In rev-vdW-DF2 it had the lowest surface energy of 26 endings of 9 low-index faces that aren't polar, each in its smallest cell, at chemical potentials midway between those of the film's equilibria with its two neighbouring solids. In rev-vdW-DF2's tests of this slab with Cl, CO and an adatom, a finer k-mesh than the energies' moved an energy of adsorption by up to 0.01 eV (1.1%), a wider cell (where the site was the same) by 0.006 eV (0.5%), and more held layers by 0.04 eV (3.5%), where the percentages are of those energies' mean size. The film is taken to be this form of the crystal, though it may grow in another, or be amorphous.", "method": "Plane-wave PAW DFT in our DFT code. rev-vdW-DF2 made the structures and vibrations, from starts that learned potentials proposed, and r²SCAN+rVV10, optB88-vdW and RPBE are single points on those structures. optB88-vdW is close kin to rev-vdW-DF2, so their agreement shows little, and RPBE has no dispersion, so it binds large fragments too weakly. A star marks what is adsorbed. Each fragment is alone in its cell on a clean face, where a film that grows is crowded and rough. Energies are electronic, with no zero-point energy unless they say so. The slab is Ti24Si48, with its lowest 30 atoms held, in a cell of 1.36 nm² by 25 Å, with a dipole correction. Its k-mesh is 2×2 shifted for structures and 3×3 for energies, which are extrapolated from a Gaussian smearing of 0.2 eV. Each energy had a search for lower electronic states. rev-vdW-DF2's also tested for a magnet, and the other methods have spin only where it found one. Wavenumbers are with the slab held still, so by the reduced mass the stretch of a bond to one of its atoms is too low, by up to about half where that atom is much the lighter. Reactants and products are each at their lowest found, and apart, from runs that aren't among those timed here. Atoms count as bonded within 1.22 times the sum of their covalent radii plus 0.1 Å, and hollows of different stacking aren't told apart.", "search": "The learned potential PET-MAD began 18 scans and 40 guesses with the bonds half made, and refined the lowest, which it also tried at 24 other places. Another learned potential climbed from 32 copies of the lowest tops. DFT tried 2 of the lowest paths, and a lower one may exist. Moves between sites and conformers are taken to be faster than the step. One calculator jumped between all these structures, which is the likely cause of any warning on its trajectory's energy.", "known_errors": ["Against 15 barriers of small molecules on Ru, Rh, Ir and NiAl, derived from measurements (three are those of functionals that match molecular beams, one of them RPBE), the mean absolute error was 0.41 eV (46% of the mean size) in rev-vdW-DF2, 0.50 (55%) in r²SCAN+rVV10, 0.35 (39%) in optB88-vdW and 0.16 (18%) in RPBE. On average rev-vdW-DF2 put the 7 from the gas 0.56 eV (77%) too low, the 5 splittings on the surface 0.29 eV (31%) too low and the 3 recombinations 0.28 eV (22%) too high. In rev-vdW-DF2, 29 differences between them of over 0.2 eV (0.87 on average) were 58% off, and 86% had the right sign. So rev-vdW-DF2 missed our pass mark (0.2 eV and 25%, with differences under 50% off and 85% right in sign). RPBE met it. Trends between faces are barely tested. No measured case had a halogen, a precursor or a large ligand, or was on Mo or a silicide.", "A random 162 steps were searched again on PET-MAD alone, about three times as hard and from another seed. In rev-vdW-DF2 its top was over 0.1 eV lower (about 14% of a typical barrier) in 24, and that much higher in 11. Only 10 of the lower ones were converged saddles that lead to the products, and those were at most 0.5 eV lower.", "As a test of the program alone, VASP made r²SCAN+rVV10 single points on the same structures for 1099 steps of smaller fragments without spin. Its barriers differed from our DFT code's by a mean 0.004 eV (0.6% of their mean size), and by at most 0.03."], "outcome": "The top is a saddle that was converged on DFT's forces, with a negative curvature along its mode. DFT relaxations from its two sides gave the structures before and after it. Those could stop at 0.05 eV/Å, so either may be a shelf and no true minimum.", "top_above_the_reactants_eV": {"rev-vdW-DF2": 1.06, "r²SCAN+rVV10": 1.08, "optB88-vdW": 1.1, "RPBE": 1.22, "range": "0.16 eV, 14% of their mean size (0.04 eV without RPBE)"}, "reaction_energy_eV": {"rev-vdW-DF2": 0.27, "r²SCAN+rVV10": 0.28, "optB88-vdW": 0.31, "RPBE": 0.53, "range": "0.26 eV, 75% of their mean size (0.04 eV without RPBE)", "signs": "agree"}, "rates": {"about": "By transition-state theory, at kT/h over the highest in free energy of the top and the two sides, with no tunnelling, diffusion or count of equivalent paths. Where two fragments meet, a constant is per site, and is to be multiplied by both coverages. The adsorbate's atoms vibrate harmonically on a rigid slab, with imaginary modes and those under 50 cm⁻¹ raised to that, which understates the entropy of what is loosely bound.", "°C": [200, 300, 400], "forward": {"rev-vdW-DF2_zero_point_change_to_the_top_eV": -0.13, "rev-vdW-DF2_prefactor_over_the_top_at_300_°C_per_s": "1.8e+12", "log10_rate_constant_per_s": {"rev-vdW-DF2": [2.4, 4.1, 5.4], "r²SCAN+rVV10": [2.2, 4.0, 5.2], "optB88-vdW": [1.9, 3.8, 5.0], "RPBE": [0.6, 2.7, 4.1], "range": [1.8, 1.4, 1.3], "range_without_RPBE": [0.5, 0.3, 0.4]}}, "backward": {"rev-vdW-DF2_zero_point_change_to_the_top_eV": -0.01, "rev-vdW-DF2_prefactor_over_the_top_at_300_°C_per_s": "4.8e+12", "log10_rate_constant_per_s": {"rev-vdW-DF2": [4.3, 5.8, 6.8], "r²SCAN+rVV10": [4.2, 5.7, 6.8], "optB88-vdW": [4.3, 5.7, 6.8], "RPBE": [5.4, 6.7, 7.6], "range": [1.2, 1.0, 0.8], "range_without_RPBE": [0.1, 0.1, 0.0]}}}, "in_rev-vdW-DF2": {"apart": {"CH3CH2CHC*": "C to 2 Si and 1 Ti; C to 1 Ti", "CH3CHCHC*": "C to 2 Si and 1 Ti; C to 1 Ti (×2)", "H*": "H to 1 Si and 1 Ti"}, "along_the_path": {"before": {"eV_against_the_top_on_the_structures_mesh": -1.07, "parting_C4–H5_Å": 1.1, "bonded": "C to 2 Si and 1 Ti; C to 1 Ti"}, "top": {"eV_against_the_top_on_the_structures_mesh": 0.0, "parting_C4–H5_Å": 1.88, "bonded": "C to 2 Si and 1 Ti; C to 1 Ti; H to 1 Si and 1 Ti"}, "after": {"eV_against_the_top_on_the_structures_mesh": -0.28, "parting_C4–H5_Å": 3.38, "bonded": "C to 2 Si and 1 Ti; H to 1 Si and 1 Ti"}}, "at_the_top": {"bonds_to_the_slab_Å": {"C1–Si(s)": [1.84, 1.85], "C1–Ti(s)": [2.24], "C2–Ti(s)": [2.46], "H5–Si(s)": [1.63], "H5–Ti(s)": [1.89]}, "own_bonds_Å": {"C1–C2": 1.42, "C2–C4": 1.4, "C4–C7": 1.49}, "bader_charge_e": -2.12, "bader_charges_e": {"C1": -1.64, "C2": -0.07, "C4": -0.06, "C7": 0.03}, "work_function_eV": {"clean": 4.68, "with_it": 4.16}, "d_band_centre_of_the_bonded_atoms_when_clean_eV": 1.13, "largest_move_of_a_slab_atom_Å": 0.38, "wavenumbers_cm-1": "62i 81 156 215 225 284 340 400 489 541 700 775 863 917 985 1102 1197 1214 1221 1292 1341 1365 1414 1426 1506 2921 2967 3001 3008 3027", "structure_Å": "C1 0.00 0.00 0.75; C2 -0.35 -1.08 1.59; H3 -1.41 -1.24 1.84; C4 0.59 -2.00 2.06; H5 1.20 -2.71 0.42; H6 1.64 -1.71 2.03; C7 0.25 -3.21 2.87; H8 0.76 -4.10 2.49; H9 0.59 -3.07 3.91; H10 -0.83 -3.40 2.88; Ti(s) 0.16 -1.67 -0.75; Si(s) -1.06 0.71 -0.60; Si(s) 1.65 0.54 0.14; Si(s) 2.12 -3.24 -0.81"}}, "run_times": ["a search for a fragment's poses with the learned potential PET-MAD (82 atoms): 407 s on 16 vCPUs (AMD EPYC).", "a search for a step's saddles with the learned potential PET-MAD (82 atoms): 911 s on 16 vCPUs (AMD EPYC).", "rev-vdW-DF2 search for a saddle and its ends in our DFT code, with the learned potential PET-MAD choosing the steps (82 atoms): 509 s on 16 vCPUs (AMD EPYC).", "rev-vdW-DF2 relaxation of a slab in our DFT code (72 atoms): 25 s on 16 vCPUs (AMD EPYC).", "rev-vdW-DF2 single point on a slab in our DFT code, with a search for lower electronic states, 3 runs (72 to 82 atoms): 14 to 272 s each on 16 vCPUs (AMD EPYC).", "r²SCAN+rVV10 single point on a slab in our DFT code, with a search for lower electronic states, 2 runs (72 to 82 atoms): 85 to 152 s each on 16 vCPUs (AMD EPYC).", "optB88-vdW single point on a slab in our DFT code, with a search for lower electronic states, 2 runs (72 to 82 atoms): 27 to 67 s each on 16 vCPUs (AMD EPYC, Intel Xeon).", "RPBE single point on a slab in our DFT code, with a search for lower electronic states, 2 runs (72 to 82 atoms): 19 to 27 s each on 16 vCPUs (AMD EPYC).", "searches for saddles and their ends with a learned potential, and not DFT (82 atoms): 24 s on one shared H100.", "rev-vdW-DF2 force constants of an adsorbate by finite differences in our DFT code, 2 runs (82 atoms): 302 to 419 s each on 16 vCPUs (AMD EPYC)."]}